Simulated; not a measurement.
{"formula": "K2RhBr5", "space_group": "Cmcm", "property": "relaxed structure and formation energy", "method": {"name": "r²SCAN+rVV10", "program": "dft", "known_error": "On compounds with a large volume per atom in our tests, it missed measured formation enthalpies by 0.06 eV per atom and volumes by 1.7% on average. Its competing phases and elements may have used any of our builds. Put on one zero, their energies agreed within 0.13 meV per atom in nine of ten, but about one magnetic run in fifty ended in another state."}, "notes": ["A learned potential took the relaxation's first steps, and DFT finished it. No distortion of lower symmetry was looked for, except any that an order of spins or orbitals brings, so the crystal may be unstable against one.", "The hull is built from a list of measured and predicted phases of these elements, in the same method. Most of those were relaxed by a learned potential and then loosely by DFT, which in a few left the potential's cell as it was.", "In our tests the cohesive energies of 22 transition metals missed by 0.4 eV per atom on average, and a compound carries its elements' errors in proportion.", "A label such as Br1 counts that element's sites, in the structure's order.", "The formation energy is relative to bcc K, fcc Rh and solid Br₂.", "Our list of phases has no other structure of this formula, so none was compared."], "caution": "Some of these results are doubtful; see the notes after them.", "values": {"formation_energy_eV_per_atom": -1.234, "energy_above_hull_meV_per_atom": 37, "cohesive_energy_eV_per_atom": 3.12, "band_gap_eV": 0.96, "gap_is_direct": false, "least_direct_gap_eV": 1.02, "density_g_per_cm3": 3.83, "volume_Å3_per_atom": 31.44, "magnetic_order": "none", "dimensions_of_bonding": 3, "is_polar": false, "nearest_neighbours_Å": {"Rh–Br": 2.5, "K–Br": 3.31}, "neighbours": {"K": "9 Br (5 at 3.31, 2 at 3.41 and 2 at 4.04 Å) [1 more Br at 4.17 Å]", "Rh": "6 Br (2 at 2.50 and 4 at 2.51 Å) [RhBr₆ octahedron, angles 81 to 99°]", "Br1": "2 Rh at 2.50 Å (141° apart) and 2 K at 3.31 Å", "Br2": "1 Rh at 2.51 Å and 4 K (2 at 3.31 and 2 at 3.41 Å)", "Br3": "1 Rh at 2.51 Å and 4 K (2 at 3.31 and 2 at 4.04 Å)"}, "lowest_mixture_of_other_formulas": [{"formula": "K3RhBr6", "space_group": "P2_1/c", "share_of_atoms": 0.833, "formation_energy_eV_per_atom": -1.413, "structure_is_by_analogy": true}, {"formula": "RhBr3", "space_group": "C2/m", "share_of_atoms": 0.167, "formation_energy_eV_per_atom": -0.563, "structure_is_from": "the Materials Project"}], "energy_above_that_mixture_meV_per_atom": 37}, "structure": {"cell": {"a": 11.245, "b": 9.518, "c": 9.4}, "sites": [["K", "8g", 0.2419, 0.2441, 0.25], ["Rh", "4a", 0, 0, 0], ["Br", "4c", 0, 0.9116, 0.25], ["Br", "8e", 0.2231, 0, 0], ["Br", "8f", 0, 0.259, 0.049]], "relaxed_in": "r²SCAN+rVV10", "before_relaxation": {"source": "a calculated one, made by putting other elements into a structure from the Materials Project or the Crystallography Open Database and relaxing it with the learned potential PET-OMat", "space_group": "Cmcm", "cell": {"a": 11.454, "b": 10.159, "c": 9.491}, "sites": [["K", "8g", 0.243, 0.2434, 0.25], ["Rh", "4a", 0, 0, 0], ["Br", "4c", 0, 0.9125, 0.25], ["Br", "8e", 0.2203, 0, 0], ["Br", "8f", 0, 0.2438, 0.0503]]}}, "notes_on_the_results": {"notes": ["Through its 6 Br, Rh shares corners with 2 Rh (Rh–Br–Rh 141°). That count leaves out K.", "No moments survive from a start with parallel spins.", "The band gap is indirect, from the zone-boundary point k = (1, 0, 0) to Γ. The least direct gap lies at Γ. Here k is in the reciprocal axes of the conventional cell.", "In our tests on compounds of Rh, Ir, Pd, Pt or Au with oxygen or a halogen, so narrow a gap in r²SCAN+rVV10 was typically 45 to 65% narrower than HSE06's, which may itself be too wide."]}, "run_times": {"relaxation_and_ground_state": ["The learned potential PET-MAD, first guess at the structure, which DFT may not use (16 atoms): 14 s on 4 vCPUs (AMD EPYC).", "r²SCAN+rVV10 single point, 3 runs (16 atoms): from 11 s (3×3×3 k-mesh, spin-polarised) to 23 s (72 k-points) on 4 vCPUs, summing to 51 s.", "r²SCAN+rVV10 relaxation, 2 runs (16 atoms): 11 s (36 k-points, 2 steps) and 21 s (3×3×3 k-mesh, 6 steps) on 4 vCPUs (Intel Xeon 6975P-C).", "r²SCAN+rVV10 single point with band energies (16 atoms, 60 k-points, bands at 70 k-points): 19 s on 16 vCPUs (Intel Xeon).", "r²SCAN+rVV10 single point with band energies (16 atoms, 60 k-points, bands at 29 k-points): 34 s on 4 vCPUs (Intel Xeon Platinum 8175M).", "Together these used 14 vCPU-minutes."]}}